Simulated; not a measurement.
{"formula": "Cr2GeS4", "space_group": "Fd-3m", "property": "Bader charges", "method": {"name": "r²SCAN, with Bader's analysis of the density", "program": "our DFT code", "known_error": "In our tests on over 100 crystals, our DFT code's and VASP's mean charges of an element differed by 0.01 e in the median, and by about 0.3 e at most, in perchlorates, where our DFT code's match a calculation with all the electrons."}, "notes": ["A Bader charge is not an oxidation state: in a salt it's usually smaller, and in an alloy it also counts how the atoms share the space.", "Our own script averages the atoms' charges, and gives any maximum of the density on a bond between two like atoms of a non-metal or metalloid to those atoms.", "Electrons between the atoms, as in an electride, count as an atom's unless the density has a maximum there.", "The remaining notes are on the crystal's structure and ground state.", "Without a U, r²SCAN can turn an insulating sulfide or selenide with moments into a metal, as r²SCAN did GaV₄S₈ in our tests, though most such metals had no gap in HSE06 either.", "r²SCAN can give a metal moments that are too large, or that the real one lacks, and can choose the wrong order."], "structure": {"origin_choice": 2, "cell": {"a": 10.28}, "sites": [["Cr", "16c", 0, 0, 0], ["Ge", "8b", 0.375, 0.375, 0.375], ["S", "32e", 0.2356, 0.2356, 0.2356]], "relaxed_in": "r²SCAN", "starting_structure": "a calculated one from the Open Quantum Materials Database"}, "values": {"mean_charges_e": {"Cr": 1.37, "Ge": 0.95, "S": -0.92}, "mean_basin_volumes_Å3": {"Cr": 10.1, "Ge": 19.4, "S": 24.1}}, "ground_state": {"method": "r²SCAN", "program": "our DFT code", "energy_above_hull_meV_per_atom": 86, "magnetic_order": "ferromagnetic"}, "run_times": {"this_property": ["Our DFT code, r²SCAN single point with Bader charges (14 atoms, 8×8×8 k-mesh, spin-polarised): 19 s on 16 vCPUs (AMD EPYC)."]}}